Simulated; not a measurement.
{"formula": "Rb4TeSe", "space_group": "P4/mmm", "property": "effective masses", "method": {"name": "r²SCAN+rVV10 without spin–orbit coupling or phonons, as the bare bands' conductivity masses, averaged over each edge's carriers at 300 K", "program": "The DFT code and BoltzTraP2 26.3.1", "known_error": "We have no test on bands as narrow as its holes', whose masses depend strongly on the functional, and whose real carriers often hop as small polarons, while in our tests the electrons' masses of 12 semiconductors were 8% off HSE06's."}, "notes": ["A carrier's mass is the harmonic mean over directions.", "The distance to the next band is the least at one k-point, among the states within 0.1 eV of the edge.", "Spin–orbit coupling on its heavy atoms can change the masses markedly.", "The remaining notes are on the crystal's structure and ground state.", "The gap in r²SCAN+rVV10 is typically 20 to 30% too narrow, by our tests.", "With spin–orbit coupling a gap in r²SCAN+rVV10 is usually too narrow, so it needn't be nearer the real one than the gap without."], "caution": "Some of these results are doubtful; see the notes after them.", "structure": {"cell": {"a": 5.806, "c": 8.261}, "sites": [["Rb", "4i", 0, 0.5, 0.2628], ["Te", "1a", 0, 0, 0], ["Se", "1d", 0.5, 0.5, 0.5]], "relaxed_in": "r²SCAN+rVV10", "starting_structure": "a calculated one from the Open Quantum Materials Database"}, "values": {"electron_mass_mₑ": 0.33, "electron_masses_by_direction_mₑ": {"in the ab plane": 0.34, "along c": 0.32}, "electron_density_of_states_mass_mₑ": 0.33, "effective_density_of_conduction_states_at_300_K_per_cm3": 4.7e+18, "conduction_bottom_at": "Γ", "distance_to_the_next_conduction_band_eV": 0.87, "hole_mass_mₑ": 7.4, "hole_masses_by_direction_mₑ": {"in the ab plane": 7.0, "along c": 8.4}, "hole_density_of_states_mass_mₑ": 11, "effective_density_of_valence_states_at_300_K_per_cm3": 9e+20, "valence_top_at": "M", "distance_to_the_next_valence_band_eV": 0.0}, "ground_state": {"method": "r²SCAN+rVV10", "program": "dft", "energy_above_hull_meV_per_atom": 13, "magnetic_order": "none"}, "notes_on_the_results": {"notes": ["HSE06 puts the valence top at Γ, so the holes' masses may differ from these.", "With spin–orbit coupling the valence top is at Γ, so the holes' masses may differ from these."]}, "run_times": {"this_property": ["r²SCAN+rVV10 single point with band energies, 4 runs (6 atoms, 36 k-points): from 4 s (bands at 12 k-points) to 7 s (bands at 88 k-points) on 4 vCPUs (AMD EPYC), summing to 23 s.", "r²SCAN+rVV10 single point with band energies, 3 runs (6 atoms, 36 k-points): from 5 s (bands at 213 k-points) to 8 s (bands at 320 k-points) on 16 vCPUs, summing to 20 s.", "BoltzTraP2, band interpolation and Boltzmann transport (6 atoms, 7 bands, 311 irreducible k-points): 14 s on 4 vCPUs (Intel Xeon).", "Together these used 7.8 vCPU-minutes."]}}